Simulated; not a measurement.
{"formula": "Mg2TiIr5B2", "space_group": "P4/mbm", "property": "Seebeck coefficient against doping and temperature", "of": {"carriers": "holes"}, "method": {"name": "Boltzmann equation at a constant relaxation time, on r²SCAN's bands with spin–orbit coupling", "program": "The DFT code and BoltzTraP2 26.3.1", "known_error": "In our tests on six undoped semimetals at 300 K, it had the wrong sign in four, and missed the measured coefficients by 9 to 177 μV/K. In later tests with the DFT code on ScAs and WSi₂, whose bands overlap by over 1 eV, it had the right signs, and missed their small coefficients by up to 7 μV/K. Our only test on a doped crystal whose bands overlap by over 0.1 eV in r²SCAN was Cu₃SbSe₄, which is really a semiconductor, and there it missed measured coefficients by up to 340 μV/K. Our checks add no k-points between the lines that a note describes, so a value can occasionally be off by several times what they show, above all where many bands cross near an edge, as in a supercell."}, "notes": ["Each mass is that of one parabolic band with as many holes and the same conductivity or Seebeck coefficient. Those are of the holes alone, and count the undoped crystal's own among them.", "The values without an axis are for grains of all orientations side by side.", "While one sign of carrier conducts, the coefficient depends on how the relaxation time changes with energy, and not on its length. The second set of values has scattering in proportion to the density of states, which in doped crystals missed measurements by more, nearly always falling short, and sometimes had the wrong sign. Among undoped semimetals it had the measured sign in CoSi, NbP, NbAs, TaAs and ScAs, but on r²SCAN's bands not in Fe₂VAl.", "Doping only moves the Fermi level in the static crystal's bands, which is crude at 10²¹ per cm³. Phonon drag and polarons are left out, and whether the crystal can be so doped or so heated isn't calculated."], "caution": "Some of these results are doubtful; see the notes after them.", "structure": {"cell": {"a": 9.458, "c": 2.947}, "sites": [["Mg", "4g", 0.1771, 0.6771, 0], ["Ti", "2a", 0, 0, 0], ["Ir", "2c", 0, 0.5, 0.5], ["Ir", "8j", 0.071, 0.2164, 0.5], ["B", "4g", 0.3763, 0.8763, 0]], "relaxed_in": "r²SCAN", "starting_structure": "a calculated one from the Materials Project"}, "values": {"net_doping_per_cm3": [1e+18, 1e+19, 1e+20, 1e+21], "seebeck_coefficient_microvolt_per_K": {"300 K": [7, 7, 7, 6], "600 K": [12, 12, 12, 12], "900 K": [17, 17, 17, 18]}, "seebeck_coefficient_with_scattering_by_density_of_states_microvolt_per_K": {"300 K": [-4, -4, -4, -5], "600 K": [-10, -10, -10, -8], "900 K": [-15, -15, -15, -12]}, "seebeck_coefficient_by_axis_microvolt_per_K": {"a": {"300 K": [1, 1, 1, 1], "600 K": [3, 3, 3, 4], "900 K": [5, 5, 5, 7]}, "c": {"300 K": [10, 10, 10, 9], "600 K": [18, 18, 18, 17], "900 K": [26, 26, 26, 25]}}, "conductivity_over_relaxation_time_1e18_per_ohm_m_s": {"300 K": [200, 200, 200, 210], "600 K": [200, 200, 200, 210], "900 K": [200, 200, 200, 210]}, "conductivity_over_relaxation_time_by_axis_1e18_per_ohm_m_s": {"a": {"300 K": [120, 120, 120, 120], "600 K": [120, 120, 120, 120], "900 K": [120, 120, 120, 120]}, "c": {"300 K": [360, 360, 360, 390], "600 K": [360, 360, 360, 380], "900 K": [360, 360, 360, 380]}}, "undoped_seebeck_coefficient_microvolt_per_K": {"300 K": 7, "600 K": 12, "900 K": 17}, "undoped_seebeck_coefficient_with_scattering_by_density_of_states_microvolt_per_K": {"300 K": -4, "600 K": -11, "900 K": -15}, "undoped_seebeck_coefficient_by_axis_microvolt_per_K": {"a": {"300 K": 1, "600 K": 3, "900 K": 5}, "c": {"300 K": 10, "600 K": 18, "900 K": 26}}, "undoped_conductivity_over_relaxation_time_1e18_per_ohm_m_s": {"300 K": 200, "600 K": 200, "900 K": 200}, "undoped_conductivity_over_relaxation_time_by_axis_1e18_per_ohm_m_s": {"a": {"300 K": 120, "600 K": 120, "900 K": 120}, "c": {"300 K": 360, "600 K": 360, "900 K": 360}}, "undoped_carriers_of_each_sign_per_cm3": {"300 K": 3.9e+21, "600 K": 3.9e+21, "900 K": 3.9e+21}, "fermi_level_below_the_valence_band_top_eV": {"300 K": [0.87, 0.87, 0.88, 0.93], "600 K": [0.87, 0.87, 0.88, 0.93], "900 K": [0.86, 0.86, 0.87, 0.92]}, "conductivity_mass_in_electron_masses": {"300 K": [0.7, 0.7, 0.71, 0.79], "600 K": [0.71, 0.71, 0.72, 0.8], "900 K": [0.72, 0.72, 0.73, 0.81]}, "seebeck_mass_in_electron_masses": {"300 K": [0.77, 0.77, 0.78, 0.76], "600 K": [0.7, 0.7, 0.71, 0.78], "900 K": [0.73, 0.73, 0.74, 0.8]}, "highest_power_factor_over_relaxation_time_1e10_W_per_m_K2_s": {"300 K": null, "600 K": 3.0, "900 K": 6.6}, "doping_at_that_power_factor_per_cm3": {"300 K": null, "600 K": 1e+21, "900 K": 1e+21}, "seebeck_coefficient_at_that_power_factor_microvolt_per_K": {"300 K": null, "600 K": 12, "900 K": 18}, "overlap_of_these_bands_eV": 1.66}, "ground_state": {"method": "r²SCAN", "program": "dft", "energy_above_hull_meV_per_atom": 8, "magnetic_order": "none"}, "notes_on_the_results": {"notes": ["The undoped crystal's own electrons and holes change the coefficient by 10 μV/K or more up to 10²¹ per cm³ at 300 K, up to 10²¹ at 600 K and up to 10²¹ at 900 K, and the second set's often at heavier doping and lower temperature too. Those values hang on the overlap, and on giving electrons and holes the same relaxation time. r²SCAN can close a real gap.", "The bands have an overlap of 1.66 eV, against an overlap of 1.68 eV without spin–orbit coupling. A narrow gap or an overlap can change much with the method, and these results with it.", "Within 0.3 eV of their top, the valence bands have maxima at a point near k = (0.5, 0.5, 0.47) (2 valleys), at Z (one valley, 0.25 eV lower) and at a point near k = (0.15, 0.15, 0.5) (4 valleys, 0.26 eV lower). Here k is in the reciprocal axes of the conventional cell. Valleys with a barrier of under 15 meV between them count as one. Where two bands cross, the interpolation can make the crossing look like a valley.", "The sums count the calculated bands' states within 1.2 eV of the band edges, with BoltzTraP2's limit on the Fermi function's argument (fd._FD_XMAX) set to 60. For the second set, our script finds the mean squared velocity at each energy in bins of 0.005 meV, on up to eight randomly shifted k-meshes.", "BoltzTraP2 interpolated the bands from 1,274 k-points that symmetry leaves distinct, and misses further points in and around the overlap by about 2 meV. The crystal's lattice planes lie up to 9.5 Å apart, so each k-point near a band edge was put on a line of 12 across the zone, at right angles to those planes. As a check, the sums were repeated with lines of half as many, and on a coarser mesh of the interpolated bands, each time with other random shifts. That changes the given tables of Seebeck coefficients and conductivities by 1% or less, with a coefficient's size taken as at least 86 μV/K and at most 500. Any that it changes by over 5%, or doesn't give, is null, as is an axis's coefficient wherever its conductivity is. So is any mass or power factor that rests on one, or itself changes by over 10%, or whose best doping isn't settled.", "If the real crystal has a gap, even HSE06 may leave it too narrow or closed, since the structure was relaxed without one, which can move the bonds that set it.", "The undoped values hang on the overlap, and the coefficient above all on the assumption that electrons and holes have the same relaxation time. At 300, 600 and 900 K the two sets disagree even in its sign, so the bands alone don't settle it.", "The highest power factor is sought among the dopings of 10¹⁷ to 10²¹ per cm³ that give the coefficient the carriers' own sign, and leave the Fermi level within 0.5 eV of the overlap. At 600 and 900 K it is still rising at one of those limits. At 600 and 900 K its coefficient is under 100 μV/K in size, so the carriers' own conduction of heat would leave a poor thermoelectric."]}, "run_times": {"this_property": ["r²SCAN+SOC single point with band energies, 6 runs (20 atoms, 180 k-points): from 49 s (bands at 27 k-points) to 92 s (bands at 128 k-points) on 16 vCPUs (AMD EPYC), summing to 7.6 min.", "r²SCAN+SOC single point with band energies, 5 runs (20 atoms, 180 k-points): from 1.8 min to 3.6 min (both of those: bands at 128 k-points) on 16 vCPUs (Intel Xeon), summing to 13 min.", "BoltzTraP2, band interpolation and Boltzmann transport, 3 runs (20 atoms, 28 bands): from 47 s (1,045 irreducible k-points) to 86 s (1,274 irreducible k-points) on 4 vCPUs (AMD EPYC), summing to 3.6 min.", "BoltzTraP2, band interpolation and search for valleys (20 atoms, 28 bands, 639 irreducible k-points): 10 s on 4 vCPUs (AMD EPYC).", "Together these used 5.8 vCPU-hours."]}}